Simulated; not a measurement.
{"formula": "Cs2Be3Se4", "space_group": "Ibam", "property": "relaxed structure and formation energy", "method": {"name": "r²SCAN", "program": "dft", "known_error": "On compounds other than oxides and halides in our tests, it missed measured formation enthalpies by 0.06 eV per atom and volumes by 1.6% on average. Its competing phases and elements may have used any of our builds. Put on one zero, their energies agreed within 0.13 meV per atom in nine of ten, but about one magnetic run in fifty ended in another state."}, "notes": ["A learned potential took the relaxation's first steps, and DFT finished it. No distortion of lower symmetry was looked for, except any that an order of spins or orbitals brings, so the crystal may be unstable against one.", "The hull is built from a list of measured and predicted phases of these elements, in the same method. Most of those were relaxed by a learned potential and then loosely by DFT, which in a few left the potential's cell as it was.", "A label such as Be1 counts that element's sites, in the structure's order.", "The formation energy is relative to bcc Cs, hcp Be and trigonal Se.", "Our list of phases has no other structure of this formula, so none was compared.", "The gap in r²SCAN is typically 20 to 30% too narrow, by our tests."], "structure": {"cell": {"a": 5.604, "b": 11.077, "c": 14.378}, "sites": [["Cs", "8j", 0.2353, 0.378, 0], ["Be", "4a", 0, 0, 0.25], ["Be", "8g", 0, 0.2641, 0.25], ["Se", "16k", 0.2251, 0.1322, 0.1654]], "relaxed_in": "r²SCAN", "before_relaxation": {"source": "a guess, made by putting other elements into another crystal's structure, and relaxing or resizing it with learned potentials", "space_group": "Ibam", "cell": {"a": 5.582, "b": 11.028, "c": 14.4}, "sites": [["Cs", "8j", 0.2372, 0.3781, 0], ["Be", "4a", 0, 0, 0.25], ["Be", "8g", 0, 0.2639, 0.25], ["Se", "16k", 0.2253, 0.1322, 0.166]]}}, "values": {"formation_energy_eV_per_atom": -1.123, "energy_above_hull_meV_per_atom": 0, "cohesive_energy_eV_per_atom": 3.66, "band_gap_eV": 3.12, "gap_is_direct": false, "least_direct_gap_eV": 3.21, "density_g_per_cm3": 4.53, "volume_Å3_per_atom": 24.79, "magnetic_order": "none", "dimensions_of_bonding": 3, "is_polar": false, "nearest_neighbours_Å": {"Be–Se": 2.27, "Cs–Se": 3.62}, "neighbours": {"Cs": "8 Se at 3.62 to 3.72 Å [CsSe₈ cube]", "Be1": "4 Se at 2.28 Å [BeSe₄ tetrahedron, angles 100 to 116°]", "Be2": "4 Se (2 at 2.27 and 2 at 2.28 Å) [BeSe₄ tetrahedron, angles 100 to 119°]", "Se": "3 Be (1 at 2.27 and 2 at 2.28 Å) and 4 Cs at 3.62 to 3.72 Å"}, "shortest_distances_of_other_pairs_Å": {"Be–Be": 2.82, "Cs–Cs": 3.78}, "lowest_mixture_of_other_formulas": [{"formula": "Cs2BeSe2", "space_group": "P2_1/c", "share_of_atoms": 0.556, "formation_energy_eV_per_atom": -1.256, "structure_is_by_analogy": true}, {"formula": "BeSe", "space_group": "F-43m", "share_of_atoms": 0.444, "formation_energy_eV_per_atom": -0.939, "structure_is_from": "the Materials Project"}], "energy_above_that_mixture_meV_per_atom": -8}, "notes_on_the_results": {"notes": ["Through its 4 Se, Be1 shares edges with 2 Be, and corners with 4 Be (Be–Se–Be 114°). Through its 4 Se, Be2 shares edges with 3 Be, and corners with 2 Be (Be–Se–Be 114°). That count leaves out Cs.", "The relaxed crystal is itself among the listed phases, one built by analogy with a form of Rb₂Be₃Se₄.", "No moments survive from a start with parallel spins.", "The band gap is indirect, from Γ to the zone-boundary point k = (0, 0, 1). The least direct gap lies at the zone-boundary point k = (0, 0, 1). Here k is in the reciprocal axes of the conventional cell."]}, "run_times": {"relaxation_and_ground_state": ["The learned potential PET-MAD, first guess at the structure, which DFT may not use (18 atoms): 12 s on 4 vCPUs (Intel Xeon).", "r²SCAN single point, 2 runs (18 atoms): 11 s (24 k-points, spin-polarised) and 27 s (96 k-points) on 4 vCPUs.", "r²SCAN relaxation (18 atoms, 24 k-points, 5 steps): 39 s on 4 vCPUs (Intel Xeon).", "r²SCAN single point with band energies, 2 runs (18 atoms, 24 k-points): 7 s (bands at 24 k-points) and 12 s (bands at 58 k-points) on 16 vCPUs (Intel Xeon).", "Together these used 11 vCPU-minutes."]}}